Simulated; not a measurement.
{"formula": "SrB12H12", "space_group": "P31c", "property": "Bader charges", "method": {"name": "r²SCAN, with Bader's analysis of the density", "program": "our DFT code", "known_error": "In our tests on over 100 crystals, our DFT code's and VASP's mean charges of an element differed by 0.01 e in the median, and by about 0.3 e at most, in perchlorates, where our DFT code's match a calculation with all the electrons."}, "notes": ["Sites are numbered by element in the order of the structure's list, and are given only where an element's atoms differ by 0.05 e or more.", "A Bader charge is not an oxidation state: in a salt it's usually smaller, and in an alloy it also counts how the atoms share the space.", "Our own script averages the atoms' charges, and gives any maximum of the density on a bond between two like atoms of a non-metal or metalloid to those atoms.", "The remaining notes are on the crystal's structure and ground state.", "The gap in r²SCAN is typically 20 to 30% too narrow, by our tests."], "values": {"mean_charges_e": {"Sr": 1.65, "B": 0.5, "H": -0.64}, "charges_of_unlike_sites_e": {"B1": 0.47, "B2": 0.55, "B3": 0.48, "B4": 0.49}, "mean_basin_volumes_Å3": {"Sr": 18.3, "B": 6.6, "H": 10.7}}, "structure": {"cell": {"a": 7.039, "c": 11.436}, "sites": [["Sr", "2b", "1/3", "2/3", -0.0002], ["B", "6c", 0.0724, 0.4723, 0.3441], ["B", "6c", 0.137, 0.7327, 0.4003], ["B", "6c", 0.1721, 0.5451, 0.4888], ["B", "6c", 0.2128, 0.7084, 0.2552], ["H", "6c", 0.0005, 0.7801, 0.9217], ["H", "6c", 0.0614, 0.4585, 0.573], ["H", "6c", 0.1119, 0.4466, 0.8207], ["H", "6c", 0.1266, 0.7392, 0.1727]], "relaxed_in": "r²SCAN", "starting_structure": "a calculated one from the Materials Project"}, "ground_state": {"method": "r²SCAN", "program": "our DFT code", "energy_above_hull_meV_per_atom": 0, "magnetic_order": "none"}, "notes_on_the_results": {"notes": ["The basins leave out 8% of the cell, where the density is under 0.001 electrons per bohr³."]}, "run_times": {"this_property": ["Our DFT code, r²SCAN single point with Bader charges (50 atoms, 81 k-points): 24 s on 16 vCPUs (AMD EPYC)."]}}